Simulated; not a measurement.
{"property": "adsorption energy", "adsorbate": "SiH2(NEt2)2", "adsorbate_name": "bis(diethylamino)silane", "adsorbate_formula": "C8H22N2Si", "surface": "bare MgO(100)", "series": ["Adsorption of the disubstituted silanes, SiH2X2, on bare MgO(100), changing the group X", "Adsorption of SiH2(NEt2)2 on bare oxides, changing the oxide"], "definition": "The energy of the slab with one adsorbate, less those of the relaxed clean slab and the free adsorbate, so that a negative one means binding. It has no zero-point, thermal or spin–orbit term.", "method": "Plane-wave PAW DFT, with a dipole correction and Gaussian smearing of 0.01 eV, extrapolated to none. r²SCAN+rVV10 relaxed the slabs at a cutoff of 570 eV with the Γ point. rev-vdW-DF2, RPBE-D3, HSE06-D3 and ωB97M-V are self-consistent single points on those structures, at 510 eV (570 for ωB97M-V). D3 is the dftd3 library's, with zero damping for RPBE and Becke–Johnson damping for HSE06. The free adsorbate is in a box, at Γ, relaxed from a conformer that the learned potential OrbMol chose. The DFT code's cutoffs are the middle of a smooth edge, and its single points have its search for lower electronic states. The slab's runs have no spin, and that with the adsorbate was tested for a magnetic state.", "slab": "The slab was cut from the bulk crystal, with 3 planes, of which the lowest is held. Its back is bare and relaxed. Its pattern was then repeated in a wider cell. Its cell has 60 Mg and 60 O, and one adsorbate on one side, which is 0.57 per nm².", "search": "The learned potential PET-MAD with D3 and another learned potential proposed poses from 240 starts and 48 further moves. DFT took a few steps in 9 trials, and went on to relax 3. The search was for the whole molecule, and didn't look for its reactions, whose products may lie much lower. Starts were put in contact, so a barrier may lie between the gas and a structure here.", "known_errors": "Against 25 measured energies of small molecules on bare MgO, TiO₂ and ZnO, r²SCAN+rVV10 passed our check. It missed them by 0.12 eV on average (20% of their mean), always binding too strongly, and changes between like cases by 0.08 eV (23%). The other methods' errors in the energies were 9% in rev-vdW-DF2, 17% in RPBE-D3, 24% in HSE06-D3 and 19% in ωB97M-V. None of those adsorbates had Si, so this case counts as unchecked. In 76 adsorptions of molecules on silicon and, less often, its oxide and nitride, mostly weak ones, the mean differences from our values corrected to CCSD(T) were 8% (0.05 eV) for r²SCAN+rVV10, 10% for rev-vdW-DF2, 12% for ωB97M-V, 15% for RPBE-D3 and 17% for HSE06-D3. In 70 random cases, two searches that were at least as thorough as this one differed by over 0.05 eV in five (by up to 1.2 eV, or about 50%), and in a sixth only one of them found a minimum with the molecule whole. So a lower structure is missed in a few per cent or more. In 25 cases, 1.3 to 2 times the area moved the energy by 0.02 eV on average (1%), and 0.19 at most. In 27 cases on nine crystalline faces, a slab half as thick again moved it by 0.01 eV on average (1%) and 0.08 at most, but on rutile TiO₂(110) the thickness moved it by up to 0.3 eV (12%).", "adsorption_energy_eV": {"r²SCAN+rVV10": -1.89, "rev-vdW-DF2": -1.45, "RPBE-D3": -2.04, "HSE06-D3": -2.41, "ωB97M-V": -1.93}, "agreement": "The 5 functionals agree on the sign. They span 0.96 eV, or 51% of r²SCAN+rVV10's value.", "log10_of_the_desorption_rate_per_s": {"about": "Only an estimate, which takes the binding energy for the barrier. Its prefactor of 1e16 per second is assumed, and could be off by two or three powers of ten. Each 0.1 eV of error in the energy is about another, and r²SCAN+rVV10 mostly binds too strongly, so the true rate is probably higher, and may lie outside the range. A reaction may come first.", "150 °C": {"r²SCAN+rVV10": -7, "range_over_the_functionals": [-13, -1]}, "300 °C": {"r²SCAN+rVV10": -1, "range_over_the_functionals": [-5, 3]}}, "in_r²SCAN+rVV10": {"geometry": {"about": "A bond here is a distance within 0.4 Å of the sum of two covalent radii, or 0.3 Å with H.", "binding": "Its Si is bonded to 1 O of the surface; 1 of its H is bonded to 1 Mg of the surface; 2 of its N are each bonded to 1 Mg of the surface.", "bonds_to_the_surface": {"adsorbate Si (which had bonds to 2 H and 2 N) to surface O (which had bonds to 5 Mg)": {"ang": [1.73], "bond_index_ICOBI": [0.64]}, "adsorbate H (which had bonds to 1 Si) to surface Mg (which had bonds to 5 O)": {"ang": [2.02], "bond_index_ICOBI": [0.04]}, "adsorbate N (which had bonds to 2 C and 1 Si) to surface Mg (which had bonds to 5 O)": {"ang": [2.43, 2.44], "bond_index_ICOBI": [0.09, 0.09]}}, "height_of_its_lowest_Si_over_the_outermost_Mg_and_O_ang": 1.89, "its_most_changed_bonds_free_and_adsorbed_ang": {"Si–N": [[1.711, 1.807], [1.713, 1.807]], "Si–H": [[1.489, 1.559], [1.491, 1.554]], "C–N": [[1.455, 1.478], [1.457, 1.478], [1.455, 1.47], [1.458, 1.47]]}, "largest_move_in_the_slab_but_for_H_ang": {"Mg": 0.17}, "shortest_distance_to_its_periodic_images_ang": 5.07}, "parts_of_the_energy_eV": {"straining_the_slab": 0.49, "straining_the_adsorbate": 1.9, "between_its_periodic_images_without_the_slab": -0.01, "joining_the_two_in_those_shapes": -4.27}, "rVV10's_term_within_the_whole_eV": -0.72, "bader_charges_e": {"net_on_the_adsorbate's_atoms": -0.11, "at_its_closest_bonds_before_and_after": {"adsorbate Si (which had bonds to 2 H and 2 N)": [3.02, 3.08], "surface O (which had bonds to 5 Mg)": [-1.74, -1.76], "adsorbate H (which had bonds to 1 Si)": [-0.72, -0.76], "adsorbate N (which had bonds to 2 C and 1 Si)": [-1.55, -1.5]}}, "dipole_of_the_free_adsorbate_debye": 1.08, "shift_of_the_vacuum_level_on_adsorption_eV": -0.02, "structure": {"about": "In Å, from the slab's nearest atom, with z along the outward normal.", "cell_ang": [[13.266, 0.0, 0.0], [0.0, 13.266, 0.0], [0.0, 0.0, 28.0]], "adsorbate": ["Si -0.01 0.00 1.73", "H 1.47 -0.49 1.81", "H -1.48 0.49 1.78", "C 0.62 -2.43 4.38", "C 0.39 -2.57 2.89", "N -0.57 -1.61 2.31", "C -1.90 -1.71 2.95", "C -2.47 -3.12 3.00", "H 0.97 -1.43 4.63", "H -0.29 -2.62 4.97", "H 1.37 -3.15 4.72", "H 1.33 -2.45 2.36", "H 0.04 -3.59 2.66", "H -1.88 -1.30 3.97", "H -2.58 -1.08 2.37", "H -2.00 -3.74 3.77", "H -2.31 -3.64 2.05", "H -3.54 -3.09 3.21", "C 1.95 1.57 4.39", "C 1.85 1.82 2.89", "N 0.51 1.63 2.31", "C -0.49 2.51 2.95", "C -0.09 3.98 3.00", "H 1.63 0.55 4.62", "H 1.34 2.26 4.97", "H 2.99 1.68 4.72", "H 2.19 2.84 2.67", "H 2.54 1.16 2.36", "H -1.41 2.41 2.37", "H -0.72 2.17 3.97", "H 0.65 4.19 3.76", "H 0.35 4.30 2.04", "H -0.97 4.59 3.21"], "nearest_atoms_of_the_slab": ["O 0.00 0.00 0.00", "Mg -2.09 0.70 -0.13", "Mg 2.08 -0.69 -0.13", "O 1.34 4.02 -0.16", "O -1.35 -4.02 -0.16", "Mg 0.69 2.11 -0.07", "Mg -0.71 -2.10 -0.07", "Mg -3.35 -3.32 -0.19", "Mg -0.68 4.67 -0.19", "O 1.33 -2.67 -0.17", "O 2.67 1.34 -0.17", "O -1.34 2.68 -0.17", "O -2.68 -1.33 -0.17", "Mg 0.67 -4.66 -0.19", "Mg 3.33 3.33 -0.19", "O -0.01 6.63 -0.15", "O -4.00 -5.30 -0.15", "Mg -2.00 -5.97 -0.19", "Mg 1.99 5.98 -0.19", "O -4.02 1.34 -0.15", "O 4.00 -1.34 -0.15", "Mg -4.67 -0.67 -0.19", "Mg -3.33 3.34 -0.19", "Mg 4.65 0.67 -0.19", "Mg 3.31 -3.33 -0.19", "O -5.33 -2.66 -0.15", "O -2.67 5.32 -0.15"]}}, "orbital_levels_from_the_vacuum_eV": {"about": "A thin slab's edges differ from a thick crystal's, and may be those of either face. An empty level within 1.2 eV of the vacuum is left out.", "r²SCAN+rVV10": {"clean_slab_over_the_whole_zone": {"highest_filled": -5.46, "lowest_empty": -1.36}, "free_adsorbate": {"highest_filled": -4.99}, "with_the_adsorbate_on_the_mesh": {"highest_filled": -5.28, "lowest_empty": -1.28, "shares_of_those_on_the_adsorbate": [0.88, 0.1]}}, "HSE06": {"clean_slab_over_the_whole_zone": {"highest_filled": -6.11, "lowest_empty": -1.22}, "free_adsorbate": {"highest_filled": -5.65}, "with_the_adsorbate_on_the_mesh": {"highest_filled": -5.88, "shares_of_those_on_the_adsorbate": [0.7]}}}, "runs_below": "They are those on the slab with its adsorbate, and any that ran out of memory. The references' had like inputs, and are left out with their warnings. The first steps were stopped after six on purpose, which the DFT code can call a failure.", "run_times": ["relaxations with a learned potential, and not DFT (153 atoms): 26 s on one shared H100.", "search for poses with the learned potential PET-MAD-S 1.6.0 and D3 (153 atoms): 2,526 s on 16 vCPUs (AMD EPYC).", "r²SCAN+rVV10 first steps from several poses in the DFT code, 3 runs (153 atoms): 132 to 699 s each on 8 vCPUs (AMD EPYC, Intel Xeon).", "r²SCAN+rVV10 relaxation (153 atoms): 59 s on 8 vCPUs (AMD EPYC).", "run in the DFT code that needed more memory, 3 runs: 142 to 635 s each on 8 vCPUs (AMD EPYC, Intel Xeon).", "r²SCAN+rVV10 single point, 2 runs (153 atoms): 140 to 230 s each on 16 vCPUs (Intel Xeon).", "rev-vdW-DF2 and RPBE single points (153 atoms): 131 s on 8 vCPUs (Intel Xeon).", "HSE06 single point (153 atoms): 1,367 s on 8 vCPUs (Intel Xeon).", "ωB97M-V single point (153 atoms): 1,640 s on 16 vCPUs (Intel Xeon)."]}